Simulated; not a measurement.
{"formula": "PuSb", "space_group": "Fm-3m", "property": "a calculation that gave no result", "of": {"calculation": "a vacancy", "settings": {"element": "Sb"}}, "method": {"name": "a vacancy, for the crystal as relaxed in r²SCAN+rVV10", "program": "dft"}, "notes": ["The remaining notes are on the crystal's structure and ground state.", "A partly filled 5f shell has several states in r²SCAN, and a calculation can end in one that is up to 0.1 eV per atom above the lowest, with another gap and another ranking of the magnetic orders. In our tests, r²SCAN's volumes for metals with moments on plutonium ran from 6% too small to 10% too large.", "The ground state's moments on plutonium are the spins alone, without the orbital moments that spin–orbit coupling brings. The real moments on plutonium, and their order, may be quite different, and in many such metals they vanish.", "DFT can miss strong correlation in the 5f bands of plutonium, so the real states at the Fermi level may be quite different.", "r²SCAN+rVV10 can give a metal moments that are too large, or that the real one lacks, and can choose the wrong order."], "caution": "The crystal's structure or ground state is in some doubt; see the notes after the results.", "structure": {"cell": {"a": 6.324}, "sites": [["Pu", "4a", 0, 0, 0], ["Sb", "4b", 0.5, 0.5, 0.5]], "relaxed_in": "r²SCAN+rVV10", "starting_structure": "a measured one from the Crystallography Open Database"}, "ground_state": {"method": "r²SCAN+rVV10", "program": "dft", "energy_above_hull_meV_per_atom": 0, "magnetic_order": "antiferromagnetic"}, "notes_on_the_results": {"notes": ["The calculation didn't finish.", "The remaining notes are on the crystal's structure and ground state.", "In its magnetic order, a distortion strains the crystal by up to 0.2%, which is averaged out in the structure that is given.", "Spin–orbit coupling takes the ground state's density of states at the Fermi level from 0.28 to 2.41 per eV per atom. So large a change may come from a sharp peak, and is then unreliable."]}, "run_times": {"this_calculation": ["The learned potential PET-OMat, relaxations of a supercell with a vacancy (47 atoms, 1 defect position): 26 s on 16 vCPUs (AMD EPYC).", "r²SCAN+rVV10 relaxation in a fixed cell, with its SCF unconverged (47 atoms, 12 k-points, spin-polarised): 32 min on 16 vCPUs (Intel Xeon).", "r²SCAN+rVV10 relaxation in a fixed cell, unfinished (47 atoms, 12 k-points, spin-polarised): 5.0 h on 32 vCPUs (Intel Xeon).", "r²SCAN+rVV10 single point, 2 runs (8 atoms, spin-polarised): 3.9 min (672 k-points) and 6.2 min (72 k-points) on 16 vCPUs (Intel Xeon).", "Together these used 171 vCPU-hours."]}}